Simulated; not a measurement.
{"formula": "TiTaS4", "space_group": "C2/m", "property": "Bader charges", "method": {"name": "r²SCAN+rVV10, with Bader's analysis of the density", "program": "our DFT code", "known_error": "In our tests on over 100 crystals, our DFT code's and VASP's mean charges of an element differed by 0.01 e in the median, and by about 0.3 e at most, in perchlorates, where our DFT code's match a calculation with all the electrons."}, "notes": ["A Bader charge is not an oxidation state: in a salt it's usually smaller, and in an alloy it also counts how the atoms share the space.", "Our own script averages the atoms' charges, and gives any maximum of the density on a bond between two like atoms of a non-metal or metalloid to those atoms.", "Electrons between the atoms, as in an electride, count as an atom's unless the density has a maximum there.", "The values leave out spin–orbit coupling."], "structure": {"cell": {"a": 13.116, "b": 3.383, "c": 5.869, "beta": 116.69}, "sites": [["Ti", "2a", 0, 0, 0], ["Ta", "2d", 0, 0.5, 0.5], ["S", "4i", 0.1264, 0, 0.4573], ["S", "4i", 0.376, 0, 0.0407]], "relaxed_in": "r²SCAN+rVV10", "starting_structure": "a calculated one from the Alexandria database"}, "values": {"mean_charges_e": {"Ti": 1.79, "Ta": 2.06, "S": -0.96}, "mean_basin_volumes_Å3": {"Ti": 8.8, "Ta": 11.9, "S": 23.9}}, "ground_state": {"method": "r²SCAN+rVV10", "program": "our DFT code", "energy_above_hull_meV_per_atom": 1, "magnetic_order": "none"}, "run_times": {"this_property": ["Our DFT code, r²SCAN+rVV10 single point with Bader charges (6 atoms, 972 k-points): 9 s on 16 vCPUs (AMD EPYC)."]}}